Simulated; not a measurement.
{"formula": "Ti2Mo2Ni", "space_group": "I4/mmm", "property": "relaxed structure and formation energy", "method": {"name": "r²SCAN", "program": "dft", "known_error": "On alloys and other crystals with few anions or none in our tests, it missed measured formation enthalpies by 0.05 eV per atom and volumes by 1.5% on average. Its competing phases and elements may have used one too. Put on one zero, their energies agreed within 0.13 meV per atom in nine of ten, but about one magnetic run in fifty ended in another state."}, "notes": ["A learned potential took the relaxation's first steps, and DFT finished it. No distortion of lower symmetry was looked for, except any that an order of spins or orbitals brings, so the crystal may be unstable against one.", "The hull is built from a list of measured and predicted phases of these elements, in the same method. Most of those were relaxed by a learned potential and then loosely by DFT, which in a few left the potential's cell as it was.", "In our tests the cohesive energies of 22 transition metals missed by 0.4 eV per atom on average, and a compound carries its elements' errors in proportion.", "The states at the Fermi level are averaged over about 0.1 eV.", "The formation energy is relative to ω-Ti (lower in r²SCAN than its usual form), bcc Mo and ferromagnetic fcc Ni.", "Our list of phases has no other structure of this formula, so none was compared."], "values": {"formation_energy_eV_per_atom": -0.261, "energy_above_hull_meV_per_atom": 0, "cohesive_energy_eV_per_atom": 5.32, "band_gap_eV": 0.0, "states_at_fermi_level_per_eV_per_atom": 0.51, "unenhanced_sommerfeld_coefficient_mJ_per_K2_per_mol_of_atoms": 1.2, "density_g_per_cm3": 7.78, "volume_Å3_per_atom": 14.77, "magnetic_order": "none", "dimensions_of_bonding": 3, "is_polar": false, "nearest_neighbours_Å": {"Ti–Ni": 2.63, "Mo–Mo": 2.67}, "neighbours": {"Ti": "4 Ni at 2.63 Å, 5 Mo (4 at 2.73 and 1 at 3.12 Å) and 5 Ti (1 at 2.90 and 4 at 3.11 Å)", "Mo": "8 Mo (4 at 2.67 and 4 at 3.11 Å), 5 Ti (4 at 2.73 and 1 at 3.12 Å) and 1 Ni at 3.06 Å", "Ni": "8 Ti at 2.63 Å and 2 Mo at 3.06 Å"}, "shortest_distances_of_other_pairs_Å": {"Ni–Ni": 3.11}, "lowest_mixture_of_other_formulas": [{"formula": "TiMo2", "space_group": "I4/mmm", "share_of_atoms": 0.6, "formation_energy_eV_per_atom": -0.147, "structure_is_from": "OQMD"}, {"formula": "TiNi", "space_group": "Cmcm", "share_of_atoms": 0.4, "formation_energy_eV_per_atom": -0.4, "structure_is_from": "the Materials Project"}], "energy_above_that_mixture_meV_per_atom": -13}, "structure": {"cell": {"a": 3.111, "c": 15.265}, "sites": [["Ti", "4e", 0, 0, 0.405], ["Mo", "4e", 0, 0, 0.2005], ["Ni", "2a", 0, 0, 0]], "relaxed_in": "r²SCAN", "before_relaxation": {"source": "a guess, made by putting other elements into another crystal's structure, and relaxing or resizing it with learned potentials", "space_group": "I4/mmm", "cell": {"a": 3.112, "c": 15.304}, "sites": [["Ti", "4e", 0, 0, 0.4051], ["Mo", "4e", 0, 0, 0.2005], ["Ni", "2a", 0, 0, 0]]}}, "notes_on_the_results": {"notes": ["The relaxed crystal is itself among the listed phases, one built by analogy with a form of Ti₂V₂Ni.", "No lower state came from starting with parallel or opposed spins."]}, "run_times": {"relaxation_and_ground_state": ["The learned potential PET-OMat, first guess at the structure, which DFT may not use (5 atoms): 15 s on 4 vCPUs (AMD EPYC).", "r²SCAN single point, 9 runs: from 8 s (5 atoms, 128 k-points, spin-polarised) to 29 s (10 atoms, 256 k-points, spin-polarised, light settings) on 4 vCPUs (AMD EPYC), summing to 1.9 min.", "r²SCAN single point (10 atoms, 288 k-points, spin-polarised, light settings): 13 s on 16 vCPUs (AMD EPYC).", "r²SCAN relaxation, 2 runs (5 atoms, 6 steps): 13 s (576 k-points) and 23 s (1,152 k-points) on 4 vCPUs (AMD EPYC).", "r²SCAN single point with band energies (5 atoms, 675 k-points, bands at 255 k-points): 14 s on 4 vCPUs (AMD EPYC).", "Together these used 16 vCPU-minutes."]}}